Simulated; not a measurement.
{"formula": "HgZnNiF6", "space_group": "P-31c", "property": "altermagnetism and spin splitting", "method": {"name": "r²SCAN+U (U = 2.4 eV on Ni)", "program": "dft", "known_error": "Its classing of a given order agreed with a second analysis for all 137 antiferromagnets in our tests, so it is as sure as the calculated order and structure."}, "notes": ["These values belong to the calculated collinear order, which may well not be the real one, and another order would have others.", "The values leave out spin–orbit coupling.", "The remaining notes are on the crystal's structure and ground state.", "In our tests on five chlorides and bromides, the gap in r²SCAN with a U was up to 1.5 eV too narrow. We have tested no fluoride, whose gap may be several eV too narrow.", "r²SCAN+U can choose the wrong magnetic order, or give one to a crystal that really has none."], "caution": "The crystal's structure or ground state is in some doubt; see the notes after the results.", "values": {"is_altermagnet": false, "largest_spin_moment_within_a_sphere_μB": 1.75}, "structure": {"cell": {"a": 5.277, "c": 9.729}, "sites": [["Hg", "2b", 0, 0, 0], ["Zn", "2c", "1/3", "2/3", 0.25], ["Ni", "2d", "2/3", "1/3", 0.25], ["F", "12i", 0.0032, 0.3599, 0.6384]], "relaxed_in": "r²SCAN+U (U = 2.4 eV on Ni)", "starting_structure": "a calculated one from the Alexandria database"}, "ground_state": {"method": "r²SCAN+U", "program": "dft", "energy_above_hull_meV_per_atom": 22, "magnetic_order": "antiferromagnetic", "kind_of_order_is_decided_in_this_method": false}, "notes_on_the_results": {"notes": ["In the calculated order, spins are parallel out to 5.28 Å, and opposed in all of the Ni–Ni pairs at 5.74 Å and in all at 7.80 Å. The real crystal's pattern can be another.", "It isn't an altermagnet, since an inversion takes one spin's atoms to the other's, which makes the two spins' bands the same at every k-point. None of the orders that were searched is one.", "The remaining notes are on the crystal's structure and ground state.", "The magnetic order is undecided, since the lowest states are too close to rank with confidence.", "The gap depends on the order: in r²SCAN+U and on the same k-points, another state, with a net moment of 2.0 μB per formula unit, has a gap that is 0.05 eV narrower."]}}